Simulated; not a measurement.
{"formula": "NbGe", "space_group": "Cmcm", "property": "electric field gradients and quadrupole couplings", "method": {"name": "r²SCAN", "program": "dft", "known_error": "In our tests on 74 crystals, 83 quadrupole couplings of various elements lay typically 10% from the measured ones, and within 25% four times in five, though small ones can be far off."}, "notes": ["The gradients are for atoms at rest. Vzz is the tensor's principal value of largest size. A coupling is the size of eQVzz/h, for the isotope's tabulated quadrupole moment Q (Stone, IAEA, INDC(NDS)-0833, 2021). A site's number counts its element's sites in the structure's order."], "caution": "Some of these results are doubtful; see the notes after them.", "structure": {"cell": {"a": 3.419, "b": 9.53, "c": 12.744}, "sites": [["Nb", "4c", 0, 0.1221, 0.25], ["Nb", "8f", 0, 0.4351, 0.1101], ["Ge", "4c", 0, 0.8324, 0.25], ["Ge", "8f", 0, 0.1501, 0.0445]], "relaxed_in": "r²SCAN", "starting_structure": "a calculated one from the Alexandria database"}, "values": {"sites": {"Nb1": {"Vzz_1e21_V_per_m2": -0.82, "asymmetry": 0.18, "Vzz_axis": "along c (towards a neighbouring Ge)", "isotope": "93Nb", "quadrupole_coupling_size_MHz": 6.33, "highest_NQR_line_MHz": 1.05}, "Nb2": {"Vzz_1e21_V_per_m2": -3.96, "asymmetry": 0.33, "Vzz_axis": "along c", "isotope": "93Nb", "quadrupole_coupling_size_MHz": 30.6, "highest_NQR_line_MHz": 5.06}, "Ge1": {"Vzz_1e21_V_per_m2": 2.92, "asymmetry": 0.94, "isotope": "73Ge", "quadrupole_coupling_size_MHz": 13.9, "highest_NQR_line_MHz": 2.13}, "Ge2": {"Vzz_1e21_V_per_m2": -10.7, "asymmetry": 0.0, "isotope": "73Ge", "quadrupole_coupling_size_MHz": 50.7, "highest_NQR_line_MHz": 8.45}}}, "ground_state": {"method": "r²SCAN", "program": "dft", "energy_above_hull_meV_per_atom": 74, "magnetic_order": "none"}, "notes_on_the_results": {"notes": ["By Löwdin's projections, Nb1's d orbitals hold 4.28 electrons, and dxy + dx²−y² − (dxz + dyz)/2 − dz² is 0.00, with z along the axis of Vzz; Nb2's d orbitals hold 4.31 electrons, and dxy + dx²−y² − (dxz + dyz)/2 − dz² is −0.13, with z along the axis of Vzz. These counts move charge from anions to cations, so they compare only between sites with like neighbours, and to about 0.03 electron. A positive imbalance makes Vzz more positive, but uneven p orbitals, which aren't counted, often outweigh it.", "At Ge1 and Ge2, a coarser mesh of k-points may change the gradient by up to a quarter, or by 0.04 × 10²¹ V/m² where it is small.", "Where the asymmetry is near 1, Vzz's sign and axis say little.", "The remaining notes are on the crystal's structure and ground state.", "Another structure of this formula, one from Alexandria in space group P2_13, lies 5 meV per atom below the crystal."]}, "run_times": {"this_property": ["r²SCAN single point with electric field gradients, 2 runs (12 atoms): 11 s (480 k-points) and 15 s (882 k-points) on 16 vCPUs (AMD EPYC).", "r²SCAN single point (12 atoms, 480 k-points): 15 s on 16 vCPUs (AMD EPYC).", "Together these used 11 vCPU-minutes."]}}